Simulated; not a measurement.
{"formula": "TiMnGa", "space_group": "P6_3/mmc", "property": "Bader charges", "method": {"name": "r²SCAN, with Bader's analysis of the density", "program": "our DFT code", "known_error": "In our tests on over 100 crystals, our DFT code's and VASP's mean charges of an element differed by 0.01 e in the median, and by about 0.3 e at most, in perchlorates, where our DFT code's match a calculation with all the electrons."}, "notes": ["A Bader charge is not an oxidation state: in a salt it's usually smaller, and in an alloy it also counts how the atoms share the space.", "Our own script averages the atoms' charges, and gives any maximum of the density on a bond between two like atoms of a non-metal or metalloid to those atoms.", "Electrons between the atoms, as in an electride, count as an atom's unless the density has a maximum there.", "The remaining notes are on the crystal's structure and ground state.", "r²SCAN can give a metal moments that are too large, or that the real one lacks, and can choose the wrong order.", "r²SCAN's large moments on Mn made several metals' volumes over 5% too large in our tests."], "values": {"mean_charges_e": {"Ti": 1.1, "Mn": -0.16, "Ga": -0.94}, "mean_basin_volumes_Å3": {"Ti": 11.5, "Mn": 15.1, "Ga": 18.5}}, "structure": {"cell": {"a": 4.362, "c": 5.471}, "sites": [["Ti", "2a", 0, 0, 0], ["Mn", "2c", "1/3", "2/3", 0.25], ["Ga", "2d", "1/3", "2/3", 0.75]], "relaxed_in": "r²SCAN", "starting_structure": "a calculated one from the Alexandria database"}, "ground_state": {"method": "r²SCAN", "program": "our DFT code", "energy_above_hull_meV_per_atom": 0, "magnetic_order": "ferrimagnetic"}, "run_times": {"this_property": ["Our DFT code, r²SCAN single point with Bader charges (6 atoms, 1,296 k-points, spin-polarised): 52 s on 4 vCPUs (AMD EPYC)."]}}